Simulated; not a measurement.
{"formula": "Ga(IO3)3", "space_group": "P6_3", "property": "point defect", "of": {"defect": "interstitial O"}, "method": {"name": "r²SCAN supercell at one k-point, searched from several starting structures in PBEsol, relaxed in VASP, given its energies by single points in our DFT code, corrected for its size, and set against HSE06's band edges", "program": "VASP 6.6.1 for the supercells' structures, with our DFT code for their energies, our DFT code for the band edges and the permittivity, and pydefect 0.10.1 for the correction", "known_error": "This sort of defect wasn't checked systematically, but donors' levels deeper than 0.1 eV were 0.4 eV from measured ones on average, and anion vacancies' 0.6 eV; formation energies were 0.5 eV off for Schottky and Frenkel pairs, nearly all in halides, and a like calculation of neutral oxygen vacancies was 0.8 eV off. All those tests but the oxygen vacancies' had VASP's energies for the supercells, and not our DFT code's. The cells weren't relaxed again in our DFT code, which would usually change the energies only slightly."}, "notes": ["Charges from +2 to −2 were calculated, in a supercell of 78 atoms whose images lie 10.6 Å apart. There, at one mean-value k-point, away from Γ, VASP relaxed 18 defect structures with PBEsol, and then, with r²SCAN, the best at each charge that the defect held. A relaxation stops, often at its first step in the second functional, once it is predicted to gain under 4 meV more in the first or 8 meV in the second, and that gain is counted. One that runs out of steps may have up to 50 meV left. The size correction (after Kumagai and Oba) uses a static permittivity of 6.7 to 8.8 by axis.", "The remaining notes are on the crystal's structure and ground state.", "The gap in r²SCAN is typically 20 to 30% too narrow, by our tests."], "structure": {"cell": {"a": 9.128, "c": 5.308}, "sites": [["Ga", "2b", "1/3", "2/3", 0], ["I", "6c", 0.0226, 0.3364, 0.642], ["O", "6c", 0.0482, 0.2207, 0.8928], ["O", "6c", 0.127, 0.5498, 0.7894], ["O", "6c", 0.1915, 0.7128, 0.2283]], "relaxed_in": "r²SCAN", "starting_structure": "a measured one from the Crystallography Open Database"}, "values": {"host_band_gap_eV": 4.91, "stable_charges": [2, 1, 0, -2], "transition_levels": [{"charges": "+2/+1", "above_valence_band_eV": 1.43, "below_conduction_band_eV": 3.48}, {"charges": "+1/0", "above_valence_band_eV": 1.88, "below_conduction_band_eV": 3.02}, {"charges": "0/-2", "above_valence_band_eV": 2.63, "below_conduction_band_eV": 2.27}], "formation_energy_with_fermi_level_at_valence_band_top_eV": {"+2": -1.68, "+1": -0.26, "0": 1.63, "-2": 6.89}, "formation_energy_with_fermi_level_in_mid_gap_eV": 1.63, "growth_for_these_energies": {"chemical_potentials_from_elements_at_0_K_eV": {"O": 0.0}, "in_equilibrium_with": ["solid Ga₂O₃ from the Materials Project"]}, "unpaired_electrons": {"+2": 2, "+1": 1, "0": 0, "-2": 0}}, "ground_state": {"method": "r²SCAN", "program": "our DFT code", "energy_above_hull_meV_per_atom": 0, "magnetic_order": "none"}, "notes_on_the_results": {"notes": ["Aligned by the mean electrostatic potential, HSE06's valence-band top lies 0.66 eV below r²SCAN's, and its conduction-band bottom 0.31 eV above r²SCAN's, whose gap is 3.93 eV with the supercell's settings. These values leave out spin–orbit coupling, which narrows the ground state's gap by 0.06 eV. Unless it is said below, a deep level stays put while those edges move, so its depth changes by that edge's shift.", "The formation energies and levels are from single points in our DFT code with r²SCAN, at the same k-point, on the structures that VASP relaxed: the perfect cell's and the defect's at charges of +2, +1, 0, −1 and −2, and also as the trapped hole distorts it. The elements' energies are our DFT code's too, as the chemical potentials are. The structures, the spins, the orbitals that decide which states count and the relaxation that follows a capture are VASP's. So are r²SCAN's own gap and band edges above.", "The level (0/−2) takes more than one electron at once (negative U), and there the charge −1 lies 0.22 eV higher with its hole self-trapped (and its self-interaction taken out).", "At a charge of −2, it has 2 I at 1.98 Å, and one O atom has moved 1.3 Å away from it. At a charge of 0, it has 1 O at 1.43 Å, and one O atom has moved 0.8 Å away from it. At a charge of +1, with one unpaired electron and 90% of the atoms' spin on two O, it has 1 O at 1.30 Å. At a charge of +2, with two unpaired electrons and 93% of the atoms' spin on two O, it has 1 O at 1.23 Å, and one O atom has moved 1.0 Å off its site.", "By these energies the crystal can't form from I₂ and O₂ at 1000 K and 1 bar (−1.06 eV for I and −1.10 eV for O), so the growth that needs the least of those gases is taken, whether or not it is the best.", "The following capture's numbers are only for information, and aren't settled, since one of its two states is never stable. At a charge of −1 the defect can capture an electron from the conduction-band bottom, which frees 2.49 eV. The atoms then move, by 4.2 amu^½ Å in mass-weighted distance, and give 1.43 eV to phonons, so the emission peaks at 1.06 eV. Of that relaxation, 0.31 eV is the correction for the cell's size, mostly for the ions' polarisation beyond it. The motion and its forces are only those within the cell. By the forces that set off that motion, the phonons' mean energy is 58 meV, and so the Huang–Rhys factor is 25. That makes the band 0.68 eV wide at half its height in the cold, and 0.76 eV at 300 K. The two states' parabolas cross 0.20 eV up, which is the classical barrier to capture without light. Any error in HSE06's gap passes into these energies. This capture is at the level (−1/−2), 2.41 eV above the valence-band top and 2.49 eV below the conduction-band bottom. That isn't among the levels above, since the state at a charge of −1 misses being stable by 0.22 eV where it comes nearest. In that state the hole traps itself. It is shared by two O, which close from 2.50 to 2.15 Å and hold 46% and 37% of its orbital. Another bond of 2.26 Å, between one I and one O, lengthens by 0.24 Å.", "With the Fermi level at the valence-band top, the formation energy is 4.48 eV at a charge of −1. By these runs that charge is never stable.", "With the Fermi level less than 0.84 eV above the valence-band top, or less than 1.46 eV below the conduction-band bottom, its energy is below zero, so it would form until it had pushed the Fermi level back.", "Each charge's spin was chosen at a k-point that splits degenerate levels, and in PBEsol unless another came close there, so a higher one may be the true one. Only its likeliest places were calculated, so a lower one may have been missed. Only the nearest neighbours are listed, so longer bonds may be left out. HSE06 often makes so wide a gap too narrow, by a few tenths of an eV or, in the widest, by over 2 eV, so levels may lie further from one edge or both than is given, and one just inside the true gap may be missed. The edges' error also passes into the formation energies of charged states, and of those with a shallow or localised carrier."]}, "run_times": {"this_property": ["Our DFT code, r²SCAN single point (26 atoms, 45 k-points): 16 s on 4 vCPUs (AMD EPYC).", "Our DFT code, HSE06 single point with band energies (26 atoms, 16 k-points, bands at 2 k-points): 63 s on 16 vCPUs (AMD EPYC).", "Our DFT code, r²SCAN single point with band energies (26 atoms, 96 k-points, bands at 4 k-points): 23 s on 4 vCPUs (AMD EPYC).", "Our DFT code, r²SCAN DFPT Γ-point phonons, permittivity and Born charges with their ground state (26 atoms, 45 k-points, further k-points of its own for the field's response): 76 s on 16 vCPUs (AMD EPYC).", "pydefect, finite-size charge corrections, 27 runs: 2 to 4 s each on 4 vCPUs (AMD EPYC), summing to 74 s.", "Our DFT code, r²SCAN single point, 7 runs (1 k-point): from 24 s (78 atoms) to 1.8 min (79 atoms, spin-polarised, charged cell) on 4 vCPUs (Intel Xeon), summing to 7.3 min.", "Our DFT code, r²SCAN single point with band energies (26 atoms, 96 k-points, bands at 13 k-points): 68 s on 4 vCPUs (Intel Xeon).", "Its runs, timed or not, include those on the perfect crystal, and any on an element, but not those behind its hull of competing phases."]}}